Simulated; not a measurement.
{"material": "Hf0.5Zr0.5O2 with Ga on 6.25% of the cation sites and compensating vacancies on 1.56% of the O sites, as a (111) film at +2% biaxial strain", "series": ["Hf0.5Zr0.5O2 with 2 X on cation sites and 1 anion vacancy, in a cell of 32 formula units, as a (111) film at +2% strain: the element X changes", "Hf0.5Zr0.5O2 with 2 Ga on cation sites and 1 anion vacancy, in a cell of 32 formula units, as a (111) film: the strain changes", "Fluorite oxides with 2 Ga on cation sites and 1 anion vacancy, in a cell of 32 formula units, as a (111) film at +2% strain: the host changes", "Hf0.5Zr0.5O2 with 2n Ga on cation sites and n anion vacancies, in a cell of 32 formula units, as a (111) film at +2% strain: the number n changes"], "method": "Plane-wave PAW DFT in our DFT code, with static nuclei, in a neutral periodic cell of 32 formula units, Hf15Zr15Ga2O63. Structures were searched with the learned potential PET-MAD, which also proposed the steps, and relaxed on r²SCAN+rVV10's forces at the k-point (¼, ¼, ¼). Values in r²SCAN, PBEsol and LDA are each relaxed again in that functional, on its own lattice, and HSE06's are single points on the r²SCAN+rVV10 structures. Energies, gaps and charges are taken on four k-points that include Γ, after a search for lower electronic states, which also tries spin in the main method, and in the others if the gap is narrow. A gap is between the last filled and the first empty level there, a defect's included. The smooth cutoff is centred at 570 eV, or 510 eV in HSE06. The film is a bulk cell with no surfaces, whose plane is held at this strain from the same composition's stress-free polar phase (positive is tensile). It can stretch and shear out of that plane. The polar phase's long axis is a, its polar and spacer layers alternate along b, and its polar axis is c. Space groups are those of the pure oxides. Each phase was tested for a plateau by relaxing its atoms further, towards 0.001 eV/Å, and then its cell if they moved, and any fall of over 0.5 meV per formula unit was kept. The cations are in one fixed quasi-random arrangement. Coordinations are Hoppe's effective ones, with their weighted bond lengths. PET-MAD tried each compensating vacancy or guest anion on each site in turn, separately in each stress-free phase. The search for the tetragonal phase leans against forms in which Hf and Zr lose their eighth bond, and of two searches for a sevenfold phase, one that keeps it whole is preferred to one that half collapses. Each rival phase is clamped to the same plane, in the lowest of the orientations that fit it best. The polar phase has the film's named orientation, and is listed again in its own lowest one, which is the fair match for its rivals. Lattices are in the first one's axes. The orientations that are tried follow the pure phase's shape and symmetry, so with dopants or vacancies an untried one can lie lower. The other methods keep the main one's orientations, which needn't be their lowest, as the functionals differ in how far they favour a denser one. A phase that wasn't found may last in an orientation that fits less well. Two cells' levels are lined up by the mean electrostatic potential at their O atoms. There is no vibrational, surface or interface energy.", "known_errors": ["The checks against measurements give mean differences, for r²SCAN+rVV10 unless another method is named. Our marks were set beforehand. A value's is in brackets, and changes between compositions or stresses have to be within 50% of their size, with 80% going the right way.", "The polar phase's lattice constants, against measured ones of HfO2 with Ce, Y or Zr and of ZrO2: 0.6% off on 16 values (mark 1%). This met our marks.", "The HSE06 gap, against a film of Hf0.5Zr0.5O2: 6% too high on 1 value (mark 10%). This met our marks.", "The tetragonal phase's energy over the monoclinic's at 0 K, against the heats of that change in hot HfO2 and ZrO2: 28% too high on 2 values (mark 30%); the change is 98% off. This missed our marks.", "Whether the dopants with which one lab found a high remanent polarisation (Y, La, Sr, Ba, Nd, Sm and Er) favour polar over monoclinic HfO2, at 6.25%, more than those with a low one (Al, Ga, In, Mg, Co and Ni): 42 of 42 pairs go the right way. This met our marks. The order within either group wasn't tested.", "Which way HfO2's phases move with more Y, Sr, Ba, Mg or Ce, against experiment: 5 of 6 go the right way. This met our marks. The wrong one is Mg's.", "Other dopants weren't checked, nor the effects of vacancies or strain.", "VASP's r²SCAN+rVV10 differs by 6% on 23 energies (of 36 meV per formula unit on average).", "In undoped crystals, on 33 energies (of 47 meV per formula unit on average), the differences from the RPA are 6% for r²SCAN+rVV10, 33% for r²SCAN, 13% for PBEsol, 35% for LDA and 50% for HSE06.", "A doped cell's stress-free phases are searched twice, the second time harder. So a lower form may remain.", "Another quasi-random arrangement of the dopants changed 84 energies between phases by 24% on average, and 28 meV per formula unit at most."], "doubts": ["Some of these results are doubtful; see the notes after them."], "energy_over_the_polar_phase_meV_per_formula_unit": {"monoclinic (P2₁/c)": {"r²SCAN+rVV10": 1.6, "r²SCAN": -1.7, "PBEsol": -5.7, "LDA": -0.6, "HSE06": 5.8, "methods_agree_on_the_sign": "no"}, "antipolar orthorhombic (Pbca)": {"r²SCAN+rVV10": 3.4, "r²SCAN": 9.6, "PBEsol": 4.9, "LDA": 1.5, "HSE06": 11.8, "methods_agree_on_the_sign": "too close to tell"}, "tetragonal (P4₂/nmc)": {"LDA": -0.3, "HSE06": 7.0, "methods_agree_on_the_sign": "too close to tell"}, "best-oriented polar": {"r²SCAN+rVV10": 0.0, "r²SCAN": 0.0, "PBEsol": 0.0, "LDA": 0.0, "HSE06": 0.0, "methods_agree_on_the_sign": "too close to tell"}}, "lowest_of_these": {"r²SCAN+rVV10": "polar or best-oriented polar or monoclinic (within 2 meV)", "r²SCAN": "monoclinic or polar or best-oriented polar (within 2 meV)", "PBEsol": "monoclinic", "LDA": "monoclinic or tetragonal or polar or best-oriented polar (within 2 meV)", "HSE06": "polar or best-oriented polar (within 2 meV)"}, "changes": {"from": "Hf0.5Zr0.5O2 with Ga on 6.25% of the cation sites and compensating vacancies on 1.56% of the O sites, as a (111) film at 0% biaxial strain", "the antipolar orthorhombic (Pbca) phase's energy over that of the polar phase in the film's named orientation, in meV per formula unit": {"r²SCAN+rVV10": 7.7, "r²SCAN": 9.2, "PBEsol": 7.8, "LDA": 6.4, "HSE06": 8.1, "methods_agree_on_the_sign": "yes"}, "the tetragonal (P4₂/nmc) phase's energy over that of the polar phase in the film's named orientation, in meV per formula unit": {"r²SCAN+rVV10": -9.8, "r²SCAN": -12.4, "PBEsol": -9.4, "LDA": -3.1, "HSE06": -8.6, "methods_agree_on_the_sign": "yes", "note": "In the other case the tetragonal cell has lost many of its eighth bonds."}, "the best-oriented polar phase's energy over that of the polar phase in the film's named orientation, in meV per formula unit": {"r²SCAN+rVV10": 0.0, "r²SCAN": 0.0, "PBEsol": 0.0, "LDA": 0.0, "HSE06": 0.0, "methods_agree_on_the_sign": "too close to tell"}, "the polar phase's gap, in eV": {"r²SCAN+rVV10": -0.09, "r²SCAN": -0.05, "PBEsol": -0.06, "LDA": -0.1, "HSE06": -0.09, "methods_agree_on_the_sign": "yes"}, "the polar phase's last filled and first empty levels, in eV": {"HSE06": [-0.03, -0.11]}}, "phases": {"polar orthorhombic (Pca2₁)": {"search": "PET-MAD relaxed 17 starts, of which 17 kept this phase, and r²SCAN+rVV10 refined 1.", "r²SCAN+rVV10": {"a_b_c_A": [5.295, 5.059, 5.086], "angles_deg": [91.6, 91.4, 91.4], "volume_per_cation_site_A3": 34.02, "by_element": {"Ga": {"coordination": 5.1, "bond_A": 1.98, "bader_charge_e": 2.0}, "Hf": {"coordination": 6.5, "bond_A": 2.132, "bader_charge_e": 2.73}, "Zr": {"coordination": 6.4, "bond_A": 2.142, "bader_charge_e": 2.69}, "O": {"bond_A": 2.128, "bader_charge_e": -1.35}}, "mean_anion_shifts_from_fluorite_A": {"tetragonal_along_a": 0.365, "polar_along_c": 0.23, "antipolar_along_c": 0.247}, "mean_stress_in_the_plane_GPa": 5.2, "rms_shift_from_the_pure_phase_A": 0.14}, "r²SCAN": {"a_b_c_A": [5.311, 5.076, 5.097], "angles_deg": [91.6, 91.5, 91.3]}, "PBEsol": {"a_b_c_A": [5.285, 5.054, 5.079], "angles_deg": [91.7, 91.5, 91.4]}, "LDA": {"a_b_c_A": [5.234, 5.016, 5.037], "angles_deg": [91.7, 91.5, 91.4]}, "gap_eV": {"r²SCAN+rVV10": 3.93, "r²SCAN": 3.99, "PBEsol": 3.51, "LDA": 3.49, "HSE06": 5.06}, "lowest_sites_found": [{"what": "anion vacancy", "bonded_sites": ["Ga", "Zr", "Zr"], "nearest_dopant_A": 2.2}]}, "monoclinic (P2₁/c)": {"search": "PET-MAD relaxed 19 starts, of which 19 kept this phase, and r²SCAN+rVV10 refined 3.", "r²SCAN+rVV10": {"a_b_c_A": [5.12, 5.284, 4.953], "angles_deg": [90.5, 95.1, 90.8], "volume_per_cation_site_A3": 33.36, "by_element": {"Ga": {"coordination": 5.0, "bond_A": 1.985, "bader_charge_e": 1.99}, "Hf": {"coordination": 6.6, "bond_A": 2.121, "bader_charge_e": 2.72}, "Zr": {"coordination": 6.6, "bond_A": 2.132, "bader_charge_e": 2.68}, "O": {"bond_A": 2.115, "bader_charge_e": -1.35}}, "mean_stress_in_the_plane_GPa": -2.3}, "r²SCAN": {"a_b_c_A": [5.142, 5.294, 4.967], "angles_deg": [90.5, 95.1, 90.8]}, "PBEsol": {"a_b_c_A": [5.113, 5.285, 4.943], "angles_deg": [90.5, 95.1, 90.7]}, "LDA": {"a_b_c_A": [5.064, 5.245, 4.903], "angles_deg": [90.5, 95.1, 90.7]}, "gap_eV": {"r²SCAN+rVV10": 4.19, "r²SCAN": 4.25, "PBEsol": 3.69, "LDA": 3.67, "HSE06": 5.33}, "last_filled_and_first_empty_levels'_shifts_from_the_polar_phase_eV": {"HSE06": [-0.12, 0.14]}, "lowest_sites_found": [{"what": "anion vacancy", "bonded_sites": ["Ga", "Hf", "Zr"], "nearest_dopant_A": 2.1}]}, "antipolar orthorhombic (Pbca)": {"search": "PET-MAD relaxed 22 starts, of which 22 kept this phase, and r²SCAN+rVV10 refined 4.", "r²SCAN+rVV10": {"a_b_c_A": [5.261, 5.049, 5.104], "angles_deg": [91.5, 91.6, 91.9], "volume_per_cation_site_A3": 33.85, "by_element": {"Ga": {"coordination": 4.7, "bond_A": 1.966, "bader_charge_e": 1.99}, "Hf": {"coordination": 6.8, "bond_A": 2.144, "bader_charge_e": 2.73}, "Zr": {"coordination": 6.6, "bond_A": 2.152, "bader_charge_e": 2.69}, "O": {"bond_A": 2.135, "bader_charge_e": -1.35}}, "mean_stress_in_the_plane_GPa": 6.9}, "r²SCAN": {"a_b_c_A": [5.272, 5.064, 5.118], "angles_deg": [91.5, 91.7, 91.9]}, "PBEsol": {"a_b_c_A": [5.254, 5.045, 5.097], "angles_deg": [91.6, 91.6, 91.9]}, "LDA": {"a_b_c_A": [5.212, 5.003, 5.054], "angles_deg": [91.6, 91.5, 91.8]}, "gap_eV": {"r²SCAN+rVV10": 4.25, "r²SCAN": 4.27, "PBEsol": 3.75, "LDA": 3.73, "HSE06": 5.4}, "last_filled_and_first_empty_levels'_shifts_from_the_polar_phase_eV": {"HSE06": [-0.04, 0.3]}, "lowest_sites_found": [{"what": "anion vacancy", "bonded_sites": ["Ga", "Zr", "Zr"], "nearest_dopant_A": 2.2}]}, "tetragonal (P4₂/nmc)": {"search": "PET-MAD relaxed 27 starts, of which 27 kept this phase, and r²SCAN+rVV10 refined 3.", "r²SCAN+rVV10": {"a_b_c_A": [5.23, 5.079, 5.084], "angles_deg": [91.4, 92.2, 91.9], "volume_per_cation_site_A3": 33.7, "by_element": {"Ga": {"coordination": 4.1, "bond_A": 1.898, "bader_charge_e": 1.99}, "Hf": {"coordination": 6.0, "bond_A": 2.106, "bader_charge_e": 2.72}, "Zr": {"coordination": 6.6, "bond_A": 2.156, "bader_charge_e": 2.7}, "O": {"coordination": 3.1, "bond_A": 2.114, "bader_charge_e": -1.35}}, "mean_stress_in_the_plane_GPa": 2.3, "rms_shift_from_the_pure_phase_A": 0.26, "share_of_Hf_and_Zr_with_eight_bonds_of_those_that_vacancies_allow": 0.57}, "r²SCAN": {"a_b_c_A": [5.248, 5.091, 5.098], "angles_deg": [91.4, 92.2, 91.9]}, "PBEsol": {"a_b_c_A": [5.217, 5.075, 5.079], "angles_deg": [91.4, 92.3, 91.9]}, "LDA": {"a_b_c_A": [5.164, 5.036, 5.038], "angles_deg": [91.4, 92.3, 92.0]}, "gap_eV": {"r²SCAN+rVV10": 4.52, "r²SCAN": 4.57, "PBEsol": 4.01, "LDA": 4.01, "HSE06": 5.66}, "last_filled_and_first_empty_levels'_shifts_from_the_polar_phase_eV": {"HSE06": [-0.11, 0.49]}, "lowest_sites_found": [{"what": "anion vacancy", "bonded_sites": ["Ga", "Hf", "Hf", "Hf"], "nearest_dopant_A": 2.4}]}, "best-oriented polar": {"search": "PET-MAD relaxed 22 starts, of which 22 kept this phase, and r²SCAN+rVV10 refined 3.", "r²SCAN+rVV10": {"a_b_c_A": [5.295, 5.059, 5.086], "angles_deg": [91.6, 91.4, 91.4], "volume_per_cation_site_A3": 34.02, "by_element": {"Ga": {"coordination": 5.1, "bond_A": 1.98, "bader_charge_e": 2.0}, "Hf": {"coordination": 6.5, "bond_A": 2.132, "bader_charge_e": 2.73}, "Zr": {"coordination": 6.4, "bond_A": 2.142, "bader_charge_e": 2.69}, "O": {"bond_A": 2.128, "bader_charge_e": -1.35}}, "mean_stress_in_the_plane_GPa": 5.2}, "r²SCAN": {"a_b_c_A": [5.311, 5.076, 5.097], "angles_deg": [91.6, 91.5, 91.3]}, "PBEsol": {"a_b_c_A": [5.285, 5.054, 5.079], "angles_deg": [91.7, 91.5, 91.4]}, "LDA": {"a_b_c_A": [5.234, 5.016, 5.037], "angles_deg": [91.7, 91.5, 91.4]}, "gap_eV": {"r²SCAN+rVV10": 3.93, "r²SCAN": 3.99, "PBEsol": 3.51, "LDA": 3.49, "HSE06": 5.06}, "last_filled_and_first_empty_levels'_shifts_from_the_polar_phase_eV": {"HSE06": [0.0, 0.0]}}, "non-polar orthorhombic (Pbcn)": {"not_found": "It wasn't found without stress, so it wasn't tried as a film."}}, "r²SCAN+rVV10_structure_of_the_polar_phase": {"cell_A": [[10.587, -0.139, -0.152], [-0.11, 10.116, -0.152], [-0.11, -0.139, 10.171]], "fractional_positions": {"Ga": "0.0060 0.0094 0.0132; 0.2252 0.4897 0.2659", "Hf": "0.0135 0.0118 0.4995; 0.9832 0.2378 0.7592; 0.0120 0.5086 0.5018; 0.9925 0.7476 0.2553; 0.2653 0.2444 0.4959; 0.2609 0.7352 0.4908; 0.4839 0.2476 0.2504; 0.4831 0.2483 0.7529; 0.5265 0.5091 0.9947; 0.5139 0.5097 0.4954; 0.4896 0.7454 0.2559; 0.7298 0.0073 0.7479; 0.7621 0.2428 0.9964; 0.7659 0.2422 0.4984; 0.7721 0.7480 0.9990", "Zr": "0.9863 0.2401 0.2475; 0.0229 0.5097 0.0055; 0.9844 0.7477 0.7521; 0.2330 0.0051 0.2465; 0.2389 0.0148 0.7351; 0.2611 0.2457 0.0075; 0.2315 0.5052 0.7447; 0.2788 0.7183 0.0155; 0.5108 0.0098 0.9964; 0.5147 0.0112 0.4954; 0.4806 0.7429 0.7471; 0.7336 0.0078 0.2430; 0.7388 0.5037 0.2494; 0.7359 0.5095 0.7449; 0.7631 0.7435 0.4968", "O": "0.1354 0.1393 0.1281; 0.1135 0.1395 0.3765; 0.1377 0.1477 0.6258; 0.1035 0.1044 0.8798; 0.0703 0.4001 0.1755; 0.1784 0.4066 0.4311; 0.0624 0.4057 0.6769; 0.1790 0.3999 0.9170; 0.1605 0.6194 0.1372; 0.1068 0.6402 0.3801; 0.1357 0.6422 0.6272; 0.1217 0.6551 0.8842; 0.0792 0.8921 0.1466; 0.1729 0.8995 0.4136; 0.0705 0.9074 0.6720; 0.3867 0.1107 0.1244; 0.3635 0.1055 0.3746; 0.3855 0.1098 0.6235; 0.3541 0.1113 0.8749; 0.3178 0.3484 0.1826; 0.4303 0.3394 0.4279; 0.3180 0.3431 0.6746; 0.4322 0.3418 0.9284; 0.4145 0.6213 0.1131; 0.3569 0.6005 0.3614; 0.3838 0.6089 0.6160; 0.3705 0.5985 0.8710; 0.3250 0.8445 0.1761; 0.4259 0.8387 0.4262; 0.3133 0.8439 0.6677; 0.4032 0.8527 0.9148; 0.6365 0.1429 0.1216; 0.6137 0.1434 0.3713; 0.6375 0.1422 0.6228; 0.6043 0.1399 0.8719; 0.5701 0.4054 0.1714; 0.6791 0.4064 0.4275; 0.5647 0.4093 0.6738; 0.6841 0.4066 0.9195; 0.6569 0.6365 0.1211; 0.6119 0.6386 0.3717; 0.6346 0.6428 0.6214; 0.6158 0.6474 0.8725; 0.5691 0.9024 0.1660; 0.6743 0.9038 0.4181; 0.5632 0.9068 0.6717; 0.6766 0.9063 0.9228; 0.8866 0.1036 0.1144; 0.8634 0.1054 0.3726; 0.8880 0.1076 0.6215; 0.8475 0.1225 0.8638; 0.8201 0.3401 0.1740; 0.9271 0.3428 0.4235; 0.8191 0.3424 0.6761; 0.9339 0.3425 0.9306; 0.9029 0.6144 0.1260; 0.8635 0.6092 0.3759; 0.8846 0.6089 0.6242; 0.8671 0.6135 0.8759; 0.8246 0.8450 0.1770; 0.9274 0.8467 0.4237; 0.8173 0.8450 0.6745; 0.9357 0.8585 0.9223"}}, "notes_on_the_results": {"doubts": ["The cell that is listed as tetragonal is so only on average. It has distorted with the cell's own period, and only 57% of the Hf and Zr that could have eight bonds keep them. An undistorted tetragonal phase would lie higher."]}, "run_times": ["one phase's search with PET-MAD, and its r²SCAN+rVV10 relaxations in our DFT code, 5 runs (95 atoms): 739 to 1,706 s each on 4 vCPUs (AMD EPYC).", "one phase's search with PET-MAD, and its r²SCAN+rVV10 relaxations in our DFT code, 5 runs (95 atoms): 730 to 2,903 s each on 8 vCPUs (AMD EPYC).", "tighter r²SCAN+rVV10 relaxations of the phases in our DFT code, 6 runs (95 atoms): 42 to 129 s each on 8 vCPUs (AMD EPYC, Intel Xeon).", "one phase's r²SCAN+rVV10 relaxations in our DFT code as a clamped film, with starts and steps from PET-MAD, 5 runs (95 atoms): 288 to 697 s each on 8 vCPUs (AMD EPYC, Intel Xeon).", "r²SCAN+rVV10 single points in our DFT code, with a search for lower electronic states and Bader charges (95 atoms): 1,439 s on 8 vCPUs (AMD EPYC).", "the phases, bands and saddle relaxed again in r²SCAN, in our DFT code, with steps from PET-MAD (95 atoms): 1,490 s on 8 vCPUs (AMD EPYC).", "tighter r²SCAN relaxations of the phases in our DFT code (95 atoms): 927 s on 8 vCPUs (Intel Xeon).", "r²SCAN single points in our DFT code, with a search for lower electronic states (95 atoms): 1,687 s on 8 vCPUs (Intel Xeon).", "the phases, bands and saddle relaxed again in PBEsol, in our DFT code, with steps from PET-MAD (95 atoms): 1,261 s on 8 vCPUs (Intel Xeon).", "tighter PBEsol relaxations of the phases in our DFT code (95 atoms): 200 s on 8 vCPUs (AMD EPYC).", "PBEsol single points in our DFT code, with a search for lower electronic states (95 atoms): 200 s on 8 vCPUs (AMD EPYC).", "the phases, bands and saddle relaxed again in LDA, in our DFT code, with steps from PET-MAD (95 atoms): 1,051 s on 8 vCPUs (Intel Xeon).", "tighter LDA relaxations of the phases in our DFT code (95 atoms): 184 s on 8 vCPUs (AMD EPYC).", "LDA single points in our DFT code, with a search for lower electronic states (95 atoms): 442 s on 8 vCPUs (Intel Xeon).", "HSE06 single points in our DFT code, with a search for lower electronic states (95 atoms): 3,470 s on 16 vCPUs (Intel Xeon 6975P-C).", "HSE06 single points in our DFT code, with a search for lower electronic states (95 atoms): 14 s on one H100."]}